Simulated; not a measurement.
{"formula": "Cr3O5", "space_group": "C2/c", "property": "Bader charges", "method": {"name": "r²SCAN+U (U = 1 eV on Cr), with Bader's analysis of the density", "program": "our DFT code", "known_error": "In our tests on over 100 crystals, our DFT code's and VASP's mean charges of an element differed by 0.01 e in the median, and by about 0.3 e at most, in perchlorates, where our DFT code's match a calculation with all the electrons."}, "notes": ["Sites are numbered by element in the order of the structure's list, and are given only where an element's atoms differ by 0.05 e or more.", "A Bader charge is not an oxidation state: in a salt it's usually smaller, and in an alloy it also counts how the atoms share the space.", "Our own script averages the atoms' charges, and gives any maximum of the density on a bond between two like atoms of a non-metal or metalloid to those atoms.", "Electrons between the atoms, as in an electride, count as an atom's unless the density has a maximum there.", "The remaining notes are on the crystal's structure and ground state.", "r²SCAN+U can choose the wrong magnetic order, or give one to a crystal that really has none."], "caution": "The crystal's structure or ground state is in some doubt; see the notes after the results.", "structure": {"cell": {"a": 9.708, "b": 5.009, "c": 6.999, "beta": 111.78}, "sites": [["Cr", "4a", 0, 0, 0], ["Cr", "8f", 0.1263, 0.4934, 0.2145], ["O", "4e", 0, 0.8005, 0.25], ["O", "8f", 0.0821, 0.3408, 0.4459], ["O", "8f", 0.1877, 0.1532, 0.1543]], "relaxed_in": "r²SCAN+U (U = 1 eV on Cr)", "starting_structure": "a calculated one from the Open Quantum Materials Database"}, "values": {"mean_charges_e": {"Cr": 1.94, "O": -1.17}, "charges_of_unlike_sites_e": {"O1": -1.21, "O2": -1.2, "O3": -1.1}, "mean_basin_volumes_Å3": {"Cr": 7.4, "O": 11.4}}, "ground_state": {"method": "r²SCAN+U", "program": "our DFT code", "energy_above_hull_meV_per_atom": 11, "magnetic_order": "ferromagnetic"}, "notes_on_the_results": {"notes": ["The remaining notes are on the crystal's structure and ground state.", "The crystal comes out as a metal with its U, which suits insulators: a U favours moments, and an order of charges or orbitals that would open a gap can be missed."]}, "run_times": {"this_property": ["Our DFT code, r²SCAN+U single point with Bader charges (16 atoms, 540 k-points, spin-polarised): 64 s on 16 vCPUs (AMD EPYC)."]}}